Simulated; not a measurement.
{"formula": "Zr3Pd7", "space_group": "C2/m", "property": "orbital make-up of the electronic states", "method": {"name": "r²SCAN, with Löwdin's projections of the states", "program": "our DFT code", "known_error": "In our tests on 61 crystals, our DFT code and VASP agreed within 0.05 eV on a centre and 1 point on a share nine times in ten, but another choice of orbitals often changes a share by 10 to 60% of itself, and typically moves a centre by 0.1 eV, or by 0.3 for an early metal's d and 0.7 for a metal's p."}, "notes": ["Our DFT code projects the states on free atoms' orbitals, made orthogonal by Löwdin's method, and our own script averages over energy, so counts and shares are approximate.", "A shell's centre is the mean energy of the middle 80% of its filled states, over all its element's atoms, and its marks are the means around their 10% and 90% points. Its count includes its share of the bonds, so a formally empty shell has one too.", "Energies are from the Fermi level, and states are counted down to −12 eV, or −17 for Zr 4d. A shell may have gaps between its marks, so its centre is a mean and needn't be a level. Weight in a distant band can pull a mark far out, and the centre too.", "Densities of states are of both spins, and are converged to about 5%, except beside narrow peaks and in dips. Those at the Fermi level are averaged over about 0.1 eV, so beside a steep edge they take in its tail.", "The rest of the states lies in shells that aren't named, such as most elements' outer s, or in no orbital, as between the atoms. Most metals' empty p shells aren't projected on, so their neighbours' counts and shares take in part of that weight."], "structure": {"cell": {"a": 14.777, "b": 4.031, "c": 5.7, "beta": 102.89}, "sites": [["Zr", "2a", 0, 0, 0], ["Zr", "4i", 0.1915, 0, 0.6285], ["Pd", "2c", 0, 0, 0.5], ["Pd", "4i", 0.1993, 0, 0.1216], ["Pd", "4i", 0.3998, 0, 0.6907], ["Pd", "4i", 0.4039, 0, 0.1953]], "relaxed_in": "r²SCAN", "starting_structure": "a calculated one from the Alexandria database"}, "values": {"filled_shells": {"Zr 4d": {"electrons_per_atom": 2.8, "centre_eV": -3.23, "lower_mark_eV": -5.5, "upper_mark_eV": -0.5}, "Pd 4d": {"electrons_per_atom": 9.2, "centre_eV": -3.8, "lower_mark_eV": -5.4, "upper_mark_eV": -2.1}}, "states_at_the_fermi_level_per_eV_per_atom": 0.51, "mean_states_per_eV_per_atom_in_ranges_from_the_fermi_level": {"−1.5 to 0 eV": 0.36, "−0.3 to 0 eV": 0.36, "0 to 0.3 eV": 0.52, "0 to 1.5 eV": 0.93}, "shares_at_the_fermi_level_percent": {"Zr 4d": 57, "Pd 4d": 26, "the rest": 16}, "states_at_the_fermi_level_per_eV_per_atom_of_its_element": {"Zr 4d": 0.98, "Pd 4d": 0.19}}, "ground_state": {"method": "r²SCAN", "program": "our DFT code", "energy_above_hull_meV_per_atom": 60, "magnetic_order": "none"}, "notes_on_the_results": {"notes": ["Within 1.5 eV of the Fermi level the density of states, per eV and atom and averaged over about 0.1 eV, is highest (1.48) at +1.00 eV. It stays above half of that from +0.43 to +1.38 eV. Within 1.5 eV of the Fermi level it is lowest (0.27) at −0.30 eV."]}, "run_times": {"this_property": ["Our DFT code, r²SCAN single point with density of states (10 atoms, 567 k-points, 3,468-point k-mesh for the density of states): 2.3 min on 16 vCPUs (Intel Xeon)."]}}